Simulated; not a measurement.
{"formula": "MgTa2O6", "space_group": "P4_2/mnm", "property": "point defect", "of": {"defect": "W on Ta's site"}, "method": {"name": "DD-RSH-CAM supercell at one k-point, with the atoms held where r²SCAN left them after a search in PBEsol, and corrected for its size, with a higher spin's energy counted from its closed shell's by a second code", "program": "VASP 6.6.1, with our DFT code for the band gap and the permittivities, our DFT code for the energy of a higher spin against its closed shell, and pydefect 0.10.1 for the correction", "known_error": "Seventeen donors' levels were 0.19 eV from measured ones on average, but the six deeper than 0.1 eV were 0.4 off and the worst 1.7. None of those checks against measurement had a state whose energy was counted from its closed shell's by a second code, as one is here."}, "notes": ["Charges from +1 to −3 were calculated, in a supercell of 90 atoms whose images lie 10.3 Å apart. There, at one mean-value k-point, away from Γ, VASP relaxed 19 defect structures with PBEsol, and then, with r²SCAN, the best at each charge that the defect held. A relaxation stops, often at its first step in the second functional, once it is predicted to gain under 4 meV more in the first or 8 meV in the second, and that gain is counted. One that runs out of steps may have up to 50 meV left. The size correction (after Kumagai and Oba) uses a static permittivity of 31 to 32 by axis.", "Where W has a partly filled d or f shell, its levels are less sure, since its structures and spins are r²SCAN's, and a hybrid too can misplace such a shell.", "The remaining notes are on the crystal's structure and ground state.", "A real form can lie above another if it is made at high pressure or temperature. DFT can also misrank two forms, as r²SCAN puts rutile above anatase, and hcp Co above bcc.", "In a wide-gap oxide of Ti, V, Nb, Ta, Mo or W, the gap in r²SCAN is typically 0 to 15% below the measured edge of absorption, by our tests."], "caution": "Some of these results are doubtful; see the notes after them.", "values": {"host_band_gap_eV": 5.56, "stable_charges": null, "transition_levels": [{"charges": "+1/0", "above_valence_band_eV": 3.5, "below_conduction_band_eV": 2.06}, {"charges": "0/-2", "above_valence_band_eV": null, "below_conduction_band_eV": null}, {"charges": "-2/-3", "above_valence_band_eV": 5.23, "below_conduction_band_eV": 0.33}]}, "structure": {"cell": {"a": 4.724, "c": 9.191}, "sites": [["Mg", "2a", 0, 0, 0], ["Ta", "4e", 0, 0, 0.3322], ["O", "4f", 0.3106, 0.3106, 0], ["O", "8j", 0.2977, 0.2977, 0.3244]], "relaxed_in": "r²SCAN", "starting_structure": "a measured one from the Crystallography Open Database"}, "ground_state": {"method": "r²SCAN", "program": "our DFT code", "energy_above_hull_meV_per_atom": 6, "magnetic_order": "none"}, "notes_on_the_results": {"notes": ["VASP then ran DD-RSH-CAM on five of the defect's structures and on the perfect cell, with the atoms held. Those are the states that were stable in r²SCAN or might become so, and the hybrid hasn't tested any other charge. The valence-band top is the perfect cell's highest level, moved by r²SCAN's step from its k-point to the true top, and the gap of 5.6 eV is DD-RSH-CAM's by our DFT code. These values leave out spin–orbit coupling, which hardly changes the ground state's gap. DD-RSH-CAM's share of exact exchange falls from 100% at short range to 21% at long range, which is the inverse of the crystal's electronic permittivity, and is half way between at 0.3 Å. Where a band edge is made of d levels whose shell isn't full, DD-RSH-CAM's gap can be far too wide: by 1 to 3 eV in the monoxides from MnO to NiO (Liu et al., 2020, J. Phys.: Condens. Matter 32, 015502). In our tests it is 0.7 eV too wide in TiO₂, whose shell is empty, and in LiCoO₂, whose cobalt has no moment, it is 6.5 eV where HSE06 gives 4.2.", "At a charge of −1 it was run only without spin, between two states that have spin. So a lower state there may have been missed, and the level that skips it isn't settled.", "As the Fermi level rises through the gap, the defect's charge seems to go from +1 to 0, then −2, then −3. (+1/0) lies 3.50 eV above the valence-band top and 2.06 eV below the conduction-band bottom. (0/−2) isn't settled, and came out 4.53 eV above the valence-band top and 1.02 eV below the conduction-band bottom. It takes more than one electron at once, but there the charge −1 lies 0.02 eV higher, so near that a negative U isn't shown. (−2/−3) lies 5.23 eV above the valence-band top and 0.33 eV below the conduction-band bottom.", "At a charge of +1, it has 6 O at 1.90 to 1.94 Å, where Ta had 6 O at 1.99 Å. At a charge of 0, with one unpaired electron and 85% of the atoms' spin on one W, it has 6 O at 1.92 to 2.01 Å, where Ta had 6 O at 1.99 Å. At a charge of −2, with one unpaired electron and 71% of the atoms' spin on one W, it has 6 O at 1.98 to 2.13 Å, where Ta had 6 O at 1.99 Å. At a charge of −3, with two unpaired electrons and 63% of the atoms' spin on one W, it has 6 O at 2.01 to 2.14 Å, where Ta had 6 O at 1.99 Å.", "Where a closed shell's last filled and first empty orbitals lay close in energy and were at least partly localised, our DFT code relaxed it in r²SCAN both without spin and as a triplet. For the charge of −3, where they lay 0.16 eV apart, the triplet was then relaxed in VASP too, and there it lies 0.20 eV lower than the closed shell, and so takes its place. Our DFT code then ran DD-RSH-CAM on both spins, each held at its own structure in r²SCAN. The higher spin's energy is VASP's for the closed shell plus our DFT code's difference, and its atoms' spins are our DFT code's, by Hirshfeld's partition. In DD-RSH-CAM the triplet at −3 is 0.28 eV lower than the closed shell, and takes its place. No state with opposed spins and no net moment was sought.", "At a charge of −3, DD-RSH-CAM leaves a force of 1.4 eV/Å, net of any in the perfect cell, on an atom, so that state might gain up to some tenths of an eV by relaxing.", "Each charge's spin was chosen in PBEsol, unless a triplet was run as above, and at a k-point that splits degenerate levels, so a higher one may be the true one. Only the nearest neighbours are listed, so longer bonds may be left out.", "In the study in r²SCAN, the last electron at a charge of −3 is bound hardly more deeply, if at all, than one that traps itself in the perfect crystal, which gains 0.30 eV with its self-interaction avoided. So it may belong or pass to the host, and that charge may not be stable.", "The remaining notes are on the crystal's structure and ground state.", "The crystal lies 6 meV per atom above another structure of this formula, one built by analogy with a form of CdTa₂O₆, in space group Pbcn."]}, "run_times": {"this_property": ["Our DFT code, r²SCAN DFPT permittivity and Born charges with their ground state (18 atoms, 75 k-points, further k-points of its own for the field's response): 29 s on 4 vCPUs (Intel Xeon 6975P-C).", "Our DFT code, RPA@r²SCAN dielectric matrix at one q-point with its ground state (18 atoms, 4 k-points, 856 empty bands, 150 eV screening cutoff): 18 s on 16 vCPUs (AMD EPYC).", "Our DFT code, DD-RSH-CAM single point (18 atoms, 32 k-points): 27 s on 16 vCPUs (AMD EPYC).", "Our DFT code, DD-RSH-CAM's screened stand-in single point with band energies (18 atoms, 32 k-points, bands at 1 k-point): 32 s on 16 vCPUs (AMD EPYC).", "Our DFT code, r²SCAN single point (18 atoms, 75 k-points): 5 s on 4 vCPUs (Intel Xeon 6975P-C).", "Our DFT code, HSE06 single point with band energies (18 atoms, 32 k-points, bands at 1 k-point): 23 s on 16 vCPUs (AMD EPYC).", "Our DFT code, r²SCAN single point with band energies (18 atoms, 108 k-points, bands at 4 k-points): 11 s on 4 vCPUs (AMD EPYC).", "Our DFT code, r²SCAN DFPT Γ-point phonons, permittivity and Born charges with their ground state (18 atoms, 75 k-points, further k-points of its own for the field's response): 22 s on 16 vCPUs (AMD EPYC).", "pydefect, finite-size charge corrections, 27 runs: 2 to 4 s each on 4 vCPUs, summing to 65 s.", "Our DFT code, r²SCAN relaxation of a supercell's atoms, to compare its spins, 2 runs (90 atoms, 1 k-point): 48 s (2 steps) and 2.2 min (spin-polarised, 3 steps) on 4 vCPUs (AMD EPYC).", "Our DFT code, DD-RSH-CAM single point of a supercell, to compare its spins, 2 runs (90 atoms, 1 k-point): 4.5 min and 9.6 min (spin-polarised) on 4 vCPUs (Intel Xeon).", "Its runs, timed or not, include those on the perfect crystal, and the semilocal search for the defect's structures."]}}